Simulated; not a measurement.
{"formula": "Ca3Pt9SiB2", "space_group": "P-3m1", "property": "optical response and colour of a metal", "method": {"name": "r²SCAN", "program": "dft", "known_error": "In our tests on 21 metals, its reflectance near 633 nm missed the measured one by 4 percentage points in the median, but by 19 to 28 in copper, TiN and AuAl₂, and in an earlier test by 38 in VN."}, "notes": ["The spectrum is that of independent particles, without local fields or spin–orbit coupling. The free electrons' damping isn't calculated, but taken as 0.1 eV. The transitions between bands are smeared by 0.1 eV, and their lifetimes, which would smooth peaks and dips, are left out.", "A reflectance is a flat surface's at normal incidence, and the colour is that of its mirror reflection in daylight. They and ε are means over polarisations. The film is free-standing and has that mean ε, and the sunlight is AM1.5G. The sphere is far smaller than the wavelength, and a value for a range is a mean over photon energy.", "The lowest plasmon is taken as the first energy at which ε₁ rises through zero with an ε₂ under 2, or under 5 if that zero is sharp. The strongest peak of energy loss can lie far higher. Over 8 eV ε₁ often grazes zero, so the plasmon can be many eV wide, and another zero could have counted. Its energy hasn't been tested against measurement."], "structure": {"cell": {"a": 5.721, "c": 8.889}, "sites": [["Ca", "1a", 0, 0, 0], ["Ca", "2d", "1/3", "2/3", 0.3961], ["Pt", "3e", 0.5, 0, 0], ["Pt", "6i", 0.1613, 0.8387, 0.709], ["Si", "1b", 0, 0, 0.5], ["B", "2d", "1/3", "2/3", 0.8464]], "relaxed_in": "r²SCAN", "starting_structure": "a calculated one from the Alexandria database"}, "values": {"unscreened_plasma_energy_of_free_electrons_eV": 3.53, "least_unscreened_plasma_energy_over_polarisations_eV": 3.42, "polarisation_of_plasmon_and_onset": "none, as they are those of the mean ε", "lowest_plasmon_eV": 12.72, "interband_onset_eV": null, "reflectance_percent": {"450 nm": 52, "550 nm": 61, "633 nm": 56, "650 nm": 55}, "permittivity_at_633_nm": {"ε1": 3.9, "ε2": 26}, "interband_ε2": {"0.5 eV": 38, "0.75 eV": 22, "1 eV": 25, "1.25 eV": 25, "1.5 eV": 25, "2 eV": 27, "3 eV": 11, "5 eV": 5.7}, "colour_CIELAB": {"L*": 82, "a*": -5, "b*": 6, "C*": 8}, "sunlight_absorbed_by_an_opaque_piece_percent": 44, "daylight_through_a_10_nm_film_percent": 19, "width_of_hyperbolic_range_eV": 0.0, "absorption_of_a_small_sphere_in_water_um2_per_um3": {"400 to 700 nm": 17, "700 to 1350 nm": 4.7}, "mean_interband_ε2_from_800_to_2500_nm": 25}, "ground_state": {"method": "r²SCAN", "program": "dft", "energy_above_hull_meV_per_atom": 96, "magnetic_order": "none"}, "notes_on_the_results": {"notes": ["The free electrons' plasma energy is 3.53 eV (3.4 across c and 3.7 along c). The mean ε₁ first rises through zero at 0.79 eV, but with an ε₂ of 25 that is too damped to count as a plasmon. The lowest zero that is sharp, or has little loss, is the plasmon at 12.72 eV.", "The mean ε₂ of the transitions between bands is already over 1 at 0.3 eV, the lowest energy that is looked at, so no onset is given. A clear window, in which it stays under 1 just above the plasmon, is looked for only where the plasmon lies under 5 eV.", "At 633 nm, by axis, ε is 6.5 + 27i across c and −1.2 + 25i along c. Depending on the polarisation, it reflects 55% across c and 58% along c, a contrast of 3 points.", "The absorption of a small sphere of it in water has no strong, clear peak between 0.5 and 5 eV, but rises to 65 μm² per μm³ by 5 eV. The sphere's plasmon needs ε₁ near −3.5 and a small ε₂.", "From 4.27 eV to 4.85 eV, ε₁ is negative for one polarisation and positive for another, and that is the widest of several such stretches. But to count as hyperbolic it has to be larger in size than ε₂ in both, and no such range is 0.05 eV wide. Within that stretch it comes nearest at 4.48 eV, where ε is 0.36 + 6.9i across c and −0.78 + 5.5i along c."]}, "run_times": {"this_property": ["r²SCAN single point with independent-particle optics (15 atoms, 288 k-points, 237 bands, k·p interpolation between the k-points): 4.4 min on 4 vCPUs (Intel Xeon)."]}}